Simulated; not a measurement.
{"formula": "ScCr2GeS6", "space_group": "R3", "property": "plasma frequency and Fermi velocity", "method": {"name": "r²SCAN", "program": "The DFT code and BoltzTraP2 26.3.1", "known_error": "In our tests on 28 metals, its plasma frequencies missed the measured ones by 13% in the median and were mostly too high, most of all in the magnets Fe and FeSn, at 1.7 and 2.6 times the measured."}, "notes": ["BoltzTraP2 interpolated the bands from 568 irreducible k-points. The sums over the Fermi surface are at 300 K, without spin–orbit coupling. The plasma frequency is Drude's, unscreened. All electrons are taken to have one mean free path λ, which isn't calculated. Correlations that make electrons heavier are left out.", "These are the figures of the magnetic order that is given, and can change much with that order.", "The remaining notes are on the crystal's structure and ground state.", "Without a U, r²SCAN can turn an insulating sulfide or selenide with moments into a metal, as r²SCAN did GaV₄S₈ in our tests, though most such metals had no gap in HSE06 either.", "r²SCAN can give a metal moments that are too large, or that the real one lacks, and can choose the wrong order."], "caution": "Some of these results are doubtful; see the notes after them.", "values": {"plasma_frequency_eV": 0.99, "rms_fermi_velocity_1e5_m_per_s": 1.93, "resistivity_times_mean_free_path_1e-16_ohm_m2": 107, "lowest_plasma_frequency_eV": 0.98, "highest_plasma_frequency_eV": 1.01, "resistivity_times_mean_free_path_along_best_axis_1e-16_ohm_m2": 98.6, "resistivity_times_mean_free_path_along_worst_axis_1e-16_ohm_m2": 112, "spin_polarisation_of_current_percent": -22}, "structure": {"cell": {"a": 6.211, "c": 16.659}, "sites": [["Sc", "3a", 0, 0, 0], ["Cr", "3a", 0, 0, 0.1944], ["Cr", "3a", 0, 0, 0.697], ["Ge", "3a", 0, 0, 0.5017], ["S", "9b", 0.0353, 0.3487, 0.7696], ["S", "9b", 0.044, 0.6922, 0.2666]], "relaxed_in": "r²SCAN", "starting_structure": "a calculated one from the Alexandria database"}, "ground_state": {"method": "r²SCAN", "program": "dft", "energy_above_hull_meV_per_atom": 116, "magnetic_order": "ferromagnetic"}, "notes_on_the_results": {"notes": ["The plasma frequency is 0.98 eV in the ab plane and 1.01 along c, with a root mean square of 0.99.", "The resistivity times λ is 112 × 10⁻¹⁶ Ω m² in the ab plane and 98.6 along c, with a harmonic mean of 107.", "The mean plasma frequency is 0.62 eV for the majority spin and 0.78 eV for the minority spin, which add in squares. In these sums the two spins have 0.14 and 0.04 states per eV and atom, with root-mean-square velocities of 1.38 and 3.13 × 10⁵ m/s. With one relaxation time, the current's spin polarisation is 22%, in favour of the minority spin.", "In this method it has few carriers, whose number rests on a slight overlap of the bands, so these figures are only rough."]}, "run_times": {"this_property": ["r²SCAN single point with band energies, 5 runs (10 atoms, 448 k-points, spin-polarised): from 29 s (bands at 74 k-points) to 55 s (bands at 320 k-points) on 16 vCPUs, summing to 3.6 min.", "BoltzTraP2, band interpolation and Boltzmann transport, 3 runs (10 atoms, 3 bands): from 3 s (74 irreducible k-points) to 4 s (568 irreducible k-points) on 4 vCPUs (AMD EPYC), summing to 10 s.", "Together these used 59 vCPU-minutes."]}}